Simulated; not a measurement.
{"formula": "Li4FeCrO6", "space_group": "P1", "property": "magnetic ordering temperature, exchange couplings and magnons", "method": {"name": "r²SCAN+U (U = 2.5 eV on Fe and 1 eV on Cr) fit to collinear orders' energies, with a classical Monte Carlo", "program": "The DFT code and UppASD 6.0.2", "known_error": "On oxides and fluorides with a U it was mostly too low, and came within a quarter of the measured ordering temperature for 7 of 9 in our first test but only 1 of 11 in a second, where it gave 0.1 to 2 times the measured one, and it was far too high for a ferromagnetic iodide."}, "notes": ["These values belong to the calculated collinear order, which may well not be the real one, and another order would have others.", "The couplings are from the energies of collinear orders, with the relaxed crystal held. 25 runs were made, in cells of up to 48 atoms. The k-meshes have 48 to 96 points.", "The magnons are from linear spin-wave theory without anisotropy.", "The Curie–Weiss temperature is much rougher than an ordering temperature, and can have the wrong sign where couplings compete.", "A coupling's neighbours are the number of such pairs that an atom of its first site has, on average.", "With a U the couplings and magnons may still be too strong. Classical spins order too low, which can hide that in the temperature.", "The remaining notes are on the crystal's structure and ground state.", "In our tests on oxides, the gap in r²SCAN with a U missed measured ones by 0.5 eV on average, and was about as often too wide as too narrow.", "r²SCAN+U can choose the wrong magnetic order, or give one to a crystal that really has none.", "With a U, an order of the d orbitals can distort a crystal far more than it really does."], "structure": {"cell": {"a": 4.913, "b": 4.956, "c": 5.013, "alpha": 71.01, "beta": 79.56, "gamma": 61.85}, "sites": [["Li", "1a", 0, 0, 0], ["Li", "1a", 0.002, 0.5042, 0.5076], ["Li", "1a", 0.3189, 0.337, 0.0123], ["Li", "1a", 0.6732, 0.66, 0.0052], ["Fe", "1a", 0.3323, 0.8358, 0.5053], ["Cr", "1a", 0.6726, 0.1802, 0.5076], ["O", "1a", 0.0068, 0.776, 0.7315], ["O", "1a", 0.3565, 0.5739, 0.2873], ["O", "1a", 0.3582, 0.0614, 0.7299], ["O", "1a", 0.637, 0.929, 0.2852], ["O", "1a", 0.6576, 0.3947, 0.7433], ["O", "1a", 0.9808, 0.2323, 0.2659]], "relaxed_in": "r²SCAN+U (U = 2.5 eV on Fe and 1 eV on Cr)", "starting_structure": "a calculated one from the Open Quantum Materials Database"}, "values": {"neel_temperature_K": 61, "mean_field_temperature_K": 126, "curie_weiss_temperature_K": 26, "model_keeps_the_order": true, "magnon_bandwidth_meV": 41, "fastest_magnon_speed_km_per_s": 4.2, "slowest_magnon_speed_km_per_s": 1.5, "mean_spins_with_what_they_induce_μB": {"Fe": 4.0, "Cr": 2.0}, "chief_couplings": [{"pair": "Fe–Cr", "distance_Å": 2.86, "neighbours": 1, "spins": "parallel", "J_meV": 17.1}, {"pair": "Fe–Cr", "distance_Å": 2.86, "neighbours": 1, "spins": "opposed", "J_meV": -2.9}, {"pair": "Fe–Cr", "distance_Å": 2.9, "neighbours": 1, "spins": "opposed", "J_meV": -9.0}, {"pair": "Fe–Cr", "distance_Å": 4.98, "neighbours": 1, "spins": "parallel", "J_meV": 1.1}, {"pair": "Fe–Cr", "distance_Å": 5.09, "neighbours": 1, "spins": "opposed", "J_meV": 0.25}, {"pair": "Fe–Cr", "distance_Å": 5.56, "neighbours": 1, "spins": "parallel", "J_meV": 0.6}, {"pair": "Cr–Cr", "distance_Å": 4.91, "neighbours": 2, "spins": "parallel", "J_meV": 1.5}, {"pair": "Cr–Cr", "distance_Å": 4.96, "neighbours": 2, "spins": "opposed", "J_meV": 1.2}, {"pair": "Cr–Cr", "distance_Å": 5.01, "neighbours": 2, "spins": "opposed", "J_meV": 0.47}, {"pair": "Cr–Cr", "distance_Å": 5.07, "neighbours": 2, "spins": "opposed", "J_meV": -0.7}, {"pair": "Fe–Fe", "distance_Å": 4.96, "neighbours": 2, "spins": "opposed", "J_meV": 0.5}, {"pair": "Fe–Fe", "distance_Å": 5.07, "neighbours": 2, "spins": "opposed", "J_meV": -1.2}, {"pair": "Fe–Fe", "distance_Å": 5.79, "neighbours": 2, "spins": "parallel", "J_meV": 0.8}]}, "ground_state": {"method": "r²SCAN+U", "program": "dft", "energy_above_hull_meV_per_atom": 50, "magnetic_order": "antiferromagnetic"}, "notes_on_the_results": {"notes": ["They are fitted to E = −Σ J e·e over pairs of unit vectors, so a positive J favours parallel spins. There are 16 couplings, out to 5.8 Å, which take in those of longer bonds. Of the couplings, 3 are too small to tell from none, and taken as none. The fit has no separate term for 2 bonds within that reach, the shortest at 5.79 Å, so their couplings are either missing or taken in by others. The fit misses the energies by 0.20 meV per spin, where those energies span 30 meV per spin.", "All of one atom's couplings add up to: Fe +33.3, Cr +31.6 meV. In such a sum each counts as positive where it favours this order. In the model, parallel spins lie 11 meV per spin above this order, with the structure held.", "In the model this order is stable against every small turn, so no spiral, canting or other order lies lower.", "With the same couplings, quantum spins that all had one S would have mean-field and Curie–Weiss temperatures (S + 1)/S times as large as these classical ones. But the model's moments differ in size, and if the real spins do too, no such factor holds.", "The remaining notes are on the crystal's structure and ground state.", "The crystal's relaxation began in space group C2 with 12 atoms in the primitive cell, and didn't keep that symmetry."]}, "run_times": {"this_property": ["r²SCAN+U single point, 25 runs (spin-polarised): from 9 s (24 atoms, 96 k-points) to 99 s (48 atoms, 54 k-points) on 16 vCPUs, summing to 21 min.", "UppASD, classical Heisenberg Monte Carlo temperature scan with the model's ground state and spin waves (4 spins and 26 couplings per cell, supercells of some thousands of spins): 13 s on 16 vCPUs (Intel Xeon).", "Together these used 5.6 vCPU-hours."]}}